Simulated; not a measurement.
{"formula": "TiMn2", "space_group": "P6_3/mmc", "property": "relaxed structure and ground state", "method": {"name": "vdW-DF-cx", "program": "VASP 6.6.1", "in_general": "The crystal is relaxed with density functional theory in VASP, a plane-wave PAW code, using vdW-DF-cx, a nonlocal van der Waals functional, with spin. DFT starts from a learned potential's guess (PET-MAD or PET-OMat) where that lies near the starting structure, and from the starting structure too where the guess goes far. A few collinear magnetic orders are tried wherever a moment survives, and the relaxation keeps the starting symmetry unless such an order lowers it. All this is at 0 K, for perfectly ordered crystals, without zero-point energy, spin–orbit coupling or a Hubbard U. VASP gives the energies, forces and stresses, and our own optimiser moves the atoms and the cell, with the stress corrected for the finite cutoff."}, "structure": {"cell": {"a": 4.677, "c": 7.736}, "sites": [["Ti", "4f", "1/3", "2/3", 0.063], ["Mn", "2a", 0, 0, 0], ["Mn", "6h", 0.8278, 0.6556, 0.25]], "relaxed_in": "vdW-DF-cx", "starting_structure": "a measured one from the Crystallography Open Database", "before_relaxation": {"space_group": "P6_3/mmc", "cell": {"a": 4.833, "c": 7.938}, "sites": [["Ti", "4f", "1/3", "2/3", 0.064], ["Mn", "2a", 0, 0, 0], ["Mn", "6h", 0.8279, 0.6558, 0.25]]}}, "values": {"volume_Å3_per_atom": 12.21, "density_g_per_cm3": 7.15, "formation_energy_eV_per_atom": -0.322, "band_gap_eV": 0.0, "magnetic_order": "none"}, "measured": ["Measured at an unlisted temperature: a = 4.833 Å and c = 7.938 Å (Portugaliae physica 17, 173, 1986; COD 1523418). The relaxed volume is 8.7% smaller. In the measured cell, the relaxed fractional coordinates put every atom within 0.01 Å of its measured place."], "notes_on_the_results": {"notes": ["Relaxed TiMn₂: space group P6_3/mmc, 12 atoms in the primitive cell, 12.21 Å³ per atom, 7.15 g/cm³", "Neighbours: Ti has 12 Mn (3 at 2.74 and 9 at 2.75 Å) and 4 Ti (3 at 2.87 and 1 at 2.89 Å). Mn1 has 6 Mn at 2.38 Å and 6 Ti at 2.74 Å [icosahedron]. Mn2 has 6 Mn (2 at 2.26, 2 at 2.38 and 2 at 2.42 Å) and 6 Ti at 2.75 Å [icosahedron].", "Formation energy: −0.322 eV per atom, from ω-Ti (space group P6/mmm; vdW-DF-cx puts this form 14 meV per atom lower than hcp Ti) and antiferromagnetic fcc Mn (space group Fm-3m, not its usual form).", "Magnetism: no moments.", "This is the lowest state found from 16 collinear starts (one more did not converge).", "Band gap (vdW-DF-cx): none, so it is a metal. The density of states at the Fermi level, averaged over about 0.1 eV, is 1.37 per eV per atom."]}, "run_times": {"this_calculation": ["The learned potential PET-OMat, first guess at the structure, which DFT may not use (12 atoms): 8 s on 4 vCPUs (Intel Xeon).", "VASP, vdW-DF-cx single point, 18 runs (12 atoms): from 96 s (196 k-points, light settings) to 28 min (196 k-points, spin-polarised, light settings) on 16 vCPUs, summing to 2.1 h.", "VASP, vdW-DF-cx single point, 6 runs (24 atoms, spin-polarised): from 24 min to 85 min (both of those: 96 k-points, light settings) on 32 vCPUs, summing to 4.0 h.", "The learned potential PET-OMat, finite-difference Hessian to precondition DFT's relaxation, 10 runs: from 8 s to 16 s (both of those: 12 atoms) on 4 vCPUs, summing to 1.8 min.", "VASP, vdW-DF-cx relaxation, 9 runs (12 atoms): from 6.9 min (405 k-points, 3 steps) to 2.2 h (144 k-points, spin-polarised, 7 steps) on 16 vCPUs, summing to 6.0 h.", "VASP, vdW-DF-cx relaxation, 2 runs (24 atoms, 250 k-points, spin-polarised): 2.8 h (3 steps) and 3.8 h (6 steps) on 32 vCPUs (Intel Xeon).", "VASP, vdW-DF-cx single point, with its SCF unconverged, 2 runs (24 atoms, 98 k-points, spin-polarised, light settings): 74 to 87 min each on 32 vCPUs (AMD EPYC).", "VASP, check of an input that wasn't run, unfinished: 2 s on 32 vCPUs (AMD EPYC).", "VASP, vdW-DF-cx single point with band energies (12 atoms, 405 k-points, bands at 88 k-points): 5.7 min on 16 vCPUs (AMD EPYC).", "Together these used 554 vCPU-hours."]}}